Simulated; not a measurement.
{"formula": "Co2Ni9Pd", "space_group": "P4/mmm", "property": "band gap", "method": {"name": "HSE06, without phonons or spin–orbit coupling", "program": "dft", "known_error": "In our tests HSE06 closed several narrow gaps, of up to 0.3 eV, and an optical one of 0.75 eV. A zero can also be false where the real crystal has a lower symmetry."}, "notes": ["The remaining notes are on the crystal's structure and ground state.", "r²SCAN puts the magnetic metals Cr, Fe and Co too low in energy beside many of their compounds, so one that has been made can seem unstable, most of all where that element is among its competing phases.", "r²SCAN can give a metal moments that are too large, or that the real one lacks, and can choose the wrong order."], "values": {"band_gap_eV": 0.0}, "structure": {"cell": {"a": 3.562, "c": 10.398}, "sites": [["Co", "2g", 0, 0, 0.3362], ["Ni", "1c", 0.5, 0.5, 0], ["Ni", "2e", 0, 0.5, 0.5], ["Ni", "2h", 0.5, 0.5, 0.3377], ["Ni", "4i", 0, 0.5, 0.1777], ["Pd", "1a", 0, 0, 0]], "relaxed_in": "r²SCAN", "starting_structure": "a calculated one from the Alexandria database"}, "ground_state": {"method": "r²SCAN", "program": "dft", "energy_above_hull_meV_per_atom": 29, "band_gap_eV": 0.0, "magnetic_order": "ferromagnetic"}, "notes_on_the_results": {"notes": ["Neither spin has a gap at the Fermi level in HSE06."]}, "run_times": {"this_property": ["HSE06 single point with band energies (12 atoms, 128 k-points, bands at 6 k-points, spin-polarised): 95 s on 16 vCPUs (AMD EPYC).", "HSE06 single point (12 atoms, 128 k-points, spin-polarised): 54 s on 16 vCPUs (AMD EPYC).", "Together these used 40 vCPU-minutes."]}}